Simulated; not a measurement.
{"formula": "MgCd3O4", "space_group": "Pmmm", "property": "point defect", "of": {"defect": "interstitial O"}, "method": {"name": "HSE06 supercell at one k-point, with the atoms held where r²SCAN left them after a search in PBEsol, and corrected for its size", "program": "VASP 6.6.1, with our DFT code for the band gap and the permittivities, and pydefect 0.10.1 for the correction"}, "notes": ["Charges from 0 to −2 were calculated, in a supercell of 80 atoms whose images lie 10.3 Å apart. There, at one mean-value k-point, away from Γ, VASP relaxed nine defect structures with PBEsol, and then, with r²SCAN, the best at each charge that the defect held. A relaxation stops, often at its first step in the second functional, once it is predicted to gain under 4 meV more in the first or 8 meV in the second, and that gain is counted. One that runs out of steps may have up to 50 meV left. The size correction (after Kumagai and Oba) uses a static permittivity of 17 to 71 by axis.", "VASP then ran HSE06 on one of the defect's structures and on the perfect cell, with the atoms held. Those are the states that were stable in r²SCAN or might become so, and the hybrid hasn't tested any other charge. The valence-band top is the perfect cell's highest level, moved by r²SCAN's step from its k-point to the true top, and the gap of 1.3 eV is HSE06's by our DFT code.", "Only its likeliest places were calculated, so a lower one may have been missed. Only the nearest neighbours are listed, so longer bonds may be left out.", "The remaining notes are on the crystal's structure and ground state.", "The gap of an oxide of Zn, Cd, In or tetravalent Sn in r²SCAN is often half the real one."], "caution": "Some of these results are doubtful; see the notes after them.", "values": {"host_band_gap_eV": 1.29, "stable_charges": [0], "further_charges_may_be_stable": true, "transition_levels": []}, "structure": {"cell": {"a": 3.233, "b": 4.614, "c": 6.56}, "sites": [["Mg", "1a", 0, 0, 0], ["Cd", "1c", 0, 0, 0.5], ["Cd", "2t", 0.5, 0.5, 0.2448], ["O", "1e", 0, 0.5, 0], ["O", "1g", 0, 0.5, 0.5], ["O", "2s", 0.5, 0, 0.2247]], "relaxed_in": "r²SCAN", "starting_structure": "a calculated one from the Open Quantum Materials Database"}, "ground_state": {"method": "r²SCAN", "program": "our DFT code", "energy_above_hull_meV_per_atom": 66, "magnetic_order": "none"}, "notes_on_the_results": {"notes": ["The defect is neutral at every Fermi level, with no level found in the gap. No positive state was found to be stable in the gap. No negative state was found to be stable in the gap.", "Counting from the valence-band top, the study from r²SCAN's energies, in the same gap, has no level in the gap.", "At a charge of 0, it has 1 O at 1.48 Å, and one O atom has moved 0.7 Å away from it.", "At a charge of 0, HSE06 leaves a force of 1.1 eV/Å, net of any in the perfect cell, on an atom, so that state might gain up to some tenths of an eV by relaxing.", "No run was made at a positive charge, since the search stops where PBEsol shows no level of the defect's own for more holes, so such a state isn't ruled out.", "Another form of this crystal is 5 meV per atom lower, so this one may be unstable to a distortion that this supercell can't hold."], "on_the_method": {"known_error": "This sort of defect wasn't checked systematically, but donors' levels deeper than 0.1 eV were 0.3 eV from measured ones on average, and anion vacancies' 0.5 eV."}}, "run_times": {"this_property": ["Our DFT code, r²SCAN single point (8 atoms, 96 k-points): 7 s on 4 vCPUs (Intel Xeon).", "Our DFT code, HSE06 single point with band energies (8 atoms, 144 k-points, bands at 3 k-points): 56 s on 16 vCPUs (Intel Xeon).", "Our DFT code, r²SCAN single point with band energies (8 atoms, 250 k-points, bands at 4 k-points): 12 s on 4 vCPUs (Intel Xeon).", "Our DFT code, r²SCAN DFPT Γ-point phonons, permittivity and Born charges with their ground state (8 atoms, 360 k-points, further k-points of its own for the field's response): 77 s on 16 vCPUs (Intel Xeon).", "Our DFT code, r²SCAN DFPT Γ-point phonons with their ground state (8 atoms, 1,540 k-points): 74 s on 16 vCPUs (Intel Xeon).", "pydefect, finite-size charge corrections, 6 runs: 2 to 3 s each on 4 vCPUs (AMD EPYC), summing to 14 s.", "Its runs, timed or not, include those on the perfect crystal, and the semilocal search for the defect's structures."]}}